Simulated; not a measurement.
{"formula": "AgSnO(AsO4)", "space_group": "C2/c", "property": "effective masses", "method": {"name": "r²SCAN without spin–orbit coupling or phonons, as the bare bands' conductivity masses, averaged over each edge's carriers at 300 K", "program": "The DFT code and BoltzTraP2 26.3.1"}, "notes": ["A carrier's mass is the harmonic mean over directions.", "The distance to the next band is the least at one k-point, among the states within 0.1 eV of the edge.", "Spin–orbit coupling on its heavy atoms can change the masses markedly.", "Coordinates of k are in the reciprocal axes of the conventional cell.", "The remaining notes are on the crystal's structure and ground state.", "r²SCAN puts Cu's and Ag's filled d levels too high, so such a compound's gap is typically 0.8 to 1.5 eV too narrow, and can close."], "caution": "Some of these results are doubtful; see the notes after them.", "values": {"electron_mass_mₑ": 0.32, "electron_masses_by_direction_mₑ": {"along b": 0.29, "at 4° from the normal to the ab plane": 0.32, "at 4° from a": 0.37}, "electron_density_of_states_mass_mₑ": 0.32, "effective_density_of_conduction_states_at_300_K_per_cm3": 4.6e+18, "conduction_bottom_at": "Γ", "distance_to_the_next_conduction_band_eV": 2.72, "hole_mass_mₑ": 4.0, "hole_masses_by_direction_mₑ": {"along b": 2.8, "at 8° from [101]": 4.8, "at 11° from [10−1]": 5.3}, "hole_density_of_states_mass_mₑ": 3.7, "effective_density_of_valence_states_at_300_K_per_cm3": 1.8e+20, "valence_top_at": "zone-boundary point k = (0, 1, 0)", "distance_to_the_next_valence_band_eV": 0.22}, "structure": {"cell": {"a": 6.998, "b": 9.05, "c": 7.32, "beta": 114.95}, "sites": [["Ag", "4e", 0, 0.3321, 0.25], ["Sn", "4a", 0, 0, 0], ["As", "4e", 0, 0.6819, 0.25], ["O", "4e", 0, 0.0788, 0.25], ["O", "8f", 0.1032, 0.2114, 0.6235], ["O", "8f", 0.1838, 0.4315, 0.9159]], "relaxed_in": "r²SCAN", "starting_structure": "a calculated one from the Alexandria database"}, "ground_state": {"method": "r²SCAN", "program": "dft", "energy_above_hull_meV_per_atom": 2, "magnetic_order": "none"}, "notes_on_the_results": {"notes": ["The gap of these bands, 1.08 eV, is well under HSE06's with spin–orbit coupling, 2.25, so a light band's mass is probably too light."], "on_the_method": {"known_error": "We have no test on bands as narrow as its holes', whose masses depend strongly on the functional, and whose real carriers often hop as small polarons."}}, "run_times": {"this_property": ["r²SCAN single point with band energies, 5 runs (16 atoms, 45 k-points): from 9 s (bands at 88 k-points) to 38 s (bands at 320 k-points) on 16 vCPUs, summing to 95 s.", "BoltzTraP2, band interpolation and Boltzmann transport (16 atoms, 4 bands, 468 irreducible k-points): 8 s on 4 vCPUs (AMD EPYC).", "Together these used 26 vCPU-minutes."]}}